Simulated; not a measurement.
{"formula": "Cu2ScGaO4", "space_group": "P-3m1", "property": "point defect", "of": {"defect": "N on O's site", "site": ["O", "2d", "1/3", "2/3", 0.4154]}, "method": {"name": "DD-RSH-CAM supercell at one k-point, with the atoms held where r²SCAN left them after a search in PBEsol, and corrected for its size", "program": "VASP 6.6.1, with our DFT code for the band gap and the permittivities, and pydefect 0.10.1 for the correction", "known_error": "Four deep acceptors' levels were 0.4 to 1.2 eV deeper than measured."}, "notes": ["Charges from +1 to −1 were calculated, in a supercell of 96 atoms whose images lie 10.7 Å apart. There, at one mean-value k-point, away from Γ, VASP relaxed nine defect structures with PBEsol, and then, with r²SCAN, the best at each charge that the defect held. A relaxation stops, often at its first step in the second functional, once it is predicted to gain under 4 meV more in the first or 8 meV in the second, and that gain is counted. One that runs out of steps may have up to 50 meV left. The size correction (after Kumagai and Oba) uses a static permittivity of 7.4 to 13.1 by axis. Of two sites it is on the one that is lowest at a charge of −1, by 0.87 eV in PBEsol. Its other charges were started only there, and on another site its levels may differ.", "Only the nearest neighbours are listed, so longer bonds may be left out.", "The remaining notes are on the crystal's structure and ground state.", "r²SCAN binds monovalent Cu in oxides too weakly against divalent Cu and the metal, by about 0.1 eV for each Cu atom in our test against measurement. So it makes Cu₂O unstable against CuO and Cu, though the real one is stable.", "r²SCAN puts Cu's and Ag's filled d levels too high, so such a compound's gap is typically 0.8 to 1.5 eV too narrow, and can close."], "values": {"host_band_gap_eV": 3.27, "stable_charges": [0, -1], "further_charges_may_be_stable": true, "transition_levels": [{"charges": "0/-1", "above_valence_band_eV": 1.79, "below_conduction_band_eV": 1.48}]}, "structure": {"cell": {"a": 3.092, "c": 11.411}, "sites": [["Cu", "2d", "1/3", "2/3", 0.2538], ["Sc", "1a", 0, 0, 0], ["Ga", "1b", 0, 0, 0.5], ["O", "2d", "1/3", "2/3", 0.0937], ["O", "2d", "1/3", "2/3", 0.4154]], "relaxed_in": "r²SCAN", "starting_structure": "a calculated one from the Open Quantum Materials Database"}, "ground_state": {"method": "r²SCAN", "program": "our DFT code", "energy_above_hull_meV_per_atom": 38, "magnetic_order": "none"}, "notes_on_the_results": {"notes": ["VASP then ran DD-RSH-CAM on three of the defect's structures and on the perfect cell, with the atoms held. Those are the states that were stable in r²SCAN or might become so, and the hybrid hasn't tested any other charge. The valence-band top is the perfect cell's highest level, moved by r²SCAN's step from its k-point to the true top, and the gap of 3.3 eV is DD-RSH-CAM's by our DFT code. DD-RSH-CAM's share of exact exchange falls from 100% at short range to 18% at long range, which is the inverse of the crystal's electronic permittivity, and is half way between at 0.3 Å. In our tests DD-RSH-CAM gives Cu₂O its measured gap, but makes those of CuCl, CuBr and CuI 0.5 to 0.8 eV too wide.", "As the Fermi level rises through the gap, the defect's charge goes from 0 to −1. (0/−1) lies 1.79 eV above the valence-band top and 1.48 eV below the conduction-band bottom. No positive state was found to be stable in the gap (but no starting structure put a second hole into the first one's distortion).", "Counting from the valence-band top, the study from r²SCAN's energies, in HSE06's gap of 2.5 eV, has (0/−1) at 0.59 eV. That puts (0/−1) 1.93 eV below HSE06's conduction-band bottom. That study's energy at a charge of 0 isn't plain r²SCAN's, whose self-interaction tends to spread a carrier. The trapped hole's energy is taken from its orbital, as calculated in the same structure without that carrier.", "At a charge of −1, it has 1 Cu at 1.82 Å and 3 Ga at 1.96 Å, where O had 1 Cu at 1.84 Å and 3 Ga at 2.03 Å. At a charge of 0, with one unpaired electron and 65% of the atoms' spin on three Cu, it has 1 Cu at 1.81 Å and 3 Ga at 1.98 Å, where O had 1 Cu at 1.84 Å and 3 Ga at 2.03 Å.", "With self-interaction taken out, the study in r²SCAN traps a hole 0.59 eV from the valence-band top, at a charge of 0. Methods can differ by half an eV or more on such a carrier, even on one structure."]}, "run_times": {"this_property": ["Our DFT code, r²SCAN DFPT permittivity and Born charges with their ground state (8 atoms, 225 k-points, further k-points of its own for the field's response): 8 s on 16 vCPUs (AMD EPYC).", "Our DFT code, RPA@r²SCAN dielectric matrix at one q-point with its ground state (8 atoms, 9 k-points, 848 empty bands, 150 eV screening cutoff): 19 s on 4 vCPUs (Intel Xeon).", "Our DFT code, DD-RSH-CAM single point (8 atoms, 225 k-points): 43 s on 16 vCPUs (Intel Xeon).", "Our DFT code, DD-RSH-CAM's screened stand-in single point with band energies (8 atoms, 225 k-points, bands at 3 k-points): 63 s on 16 vCPUs (Intel Xeon).", "Our DFT code, r²SCAN single point (8 atoms, 144 k-points): 5 s on 4 vCPUs (AMD EPYC).", "Our DFT code, HSE06 single point with band energies (8 atoms, 225 k-points, bands at 3 k-points): 69 s on 16 vCPUs (AMD EPYC).", "Our DFT code, r²SCAN single point with band energies (8 atoms, 225 k-points, bands at 4 k-points): 9 s on 4 vCPUs (AMD EPYC).", "Our DFT code, r²SCAN DFPT Γ-point phonons, permittivity and Born charges with their ground state (8 atoms, 225 k-points, further k-points of its own for the field's response): 17 s on 16 vCPUs (AMD EPYC).", "pydefect, finite-size charge corrections, 13 runs: 2 to 3 s each on 4 vCPUs, summing to 30 s.", "Its runs, timed or not, include those on the perfect crystal, and the semilocal search for the defect's structures."]}}